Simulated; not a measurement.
{"formula": "NiSiF6·6H2O", "space_group": "R-3", "property": "refractive index and optical absorption", "method": {"name": "r²SCAN+U+rVV10 by independent particles, moved to HSE06's gap, without excitons, local fields, phonons or spin–orbit coupling", "program": "dft", "known_error": "We have no test on magnets, and in our tests on 54 other crystals with direct gaps over 1.2 eV, it missed the refractive index measured below the gap by 3% on average."}, "notes": ["In a magnet one shift for all transitions is crude, and those within an ion's own shell, which colour many such crystals, are missing.", "The onsets share the error of HSE06's gap. In our tests on 44 magnetic insulators of 3d metals, HSE06 missed the measured gap, mostly an edge of absorption, by 0.7 eV on average, and was usually too wide.", "Coordinates of k are in the reciprocal axes of the conventional cell.", "The remaining notes are on the crystal's structure and ground state.", "In our tests on oxides of divalent Mn or Ni, the gap in r²SCAN with a U was mostly too narrow, by up to 1.8 eV.", "r²SCAN+U+rVV10 can choose the wrong magnetic order, or give one to a crystal that really has none."], "caution": "Some of these results are doubtful; see the notes after them.", "structure": {"cell": {"a": 9.08, "c": 9.293}, "sites": [["Ni", "3a", 0, 0, 0], ["H", "18f", 0.0339, 0.1926, 0.7771], ["H", "18f", 0.0373, 0.5579, 0.7891], ["Si", "3b", 0, 0, 0.5], ["O", "18f", 0.0028, 0.8148, 0.1237], ["F", "18f", 0.1211, 0.1714, 0.6051]], "relaxed_in": "r²SCAN+U+rVV10 (U = 2.4 eV on Ni)", "starting_structure": "a calculated one from the Alexandria database"}, "values": {"refractive_index_at_long_wavelengths": 1.43, "electronic_permittivity": 2.04, "refractive_index_at_589_nm": 1.44, "refractive_index_at_589_nm_by_polarisation": {"across c": 1.43, "along c": 1.44}, "birefringence_at_long_wavelengths": 0.013, "birefringence_at_589_nm": 0.013, "abbe_number": 96, "onset_of_direct_absorption_at_1_per_μm_eV": 7.54, "onset_above_band_gap_eV": 0.77, "onset_of_direct_absorption_at_10_per_μm_eV": 7.61, "direct_absorption_at_589_nm_per_μm": 0, "efficiency_of_an_ideal_solar_cell_0.5_μm_thick_by_direct_absorption_percent": 0.0}, "measured": ["Measured: refractive index 1.395 (single crystal, at 486 nm, in the basal plane).", "Measured: refractive index 1.391 (single crystal, at 589 nm, in the basal plane).", "Measured: refractive index 1.407 (trigonal, at 589 nm, along c).", "Measured: refractive index 1.4066 (single crystal, at 589 nm, along c).", "Measured: refractive index 1.4036 (single crystal, at 656 nm, along c)."], "ground_state": {"method": "r²SCAN+U+rVV10", "program": "dft", "energy_above_hull_meV_per_atom": 0, "magnetic_order": "ferromagnetic", "kind_of_order_is_decided_in_this_method": false}, "notes_on_the_results": {"notes": ["Every transition is moved up by 1.14 eV, which makes the least direct gap 6.79 eV, as in HSE06. The band gap in HSE06 is 6.77 eV, and without a phonon or the flip of a spin nothing is absorbed between the two.", "The transition across r²SCAN+U+rVV10's least direct gap, at the zone-boundary point k = (0.5, 0.5, 0), is forbidden or nearly so: its Kane energy 2|p|²/m is under 0.01 eV. No transition at that point up to 3.0 eV higher has a mean Kane energy of 1 eV.", "Direct absorption that is under 1 per μm, but can still matter in a thick piece, begins at the least direct gap of 6.79 eV.", "Some polarisation reaches 1 per μm at 6.88 eV, but from 6.91 to 7.53 eV none does, and only at 7.55 eV do they all. By axis, it is first reached at 7.53 eV across c and 6.88 eV along c. In between, the strongest absorption falls back to 0.05 per μm, at 7.00 eV.", "Up to 14 eV, the mean ε₂, smoothed by 0.1 eV, has peaks of 0.40 at 7.7 eV, 0.63 at 9.4 eV and 0.92 at 10.8 eV.", "A weaker band lies below the main absorption, and the onset at 1 per μm may be either's.", "The remaining notes are on the crystal's structure and ground state.", "The crystal's relaxation moved far from the starting structure.", "The magnetic order is undecided, since the lowest states are too close to rank with confidence."]}, "run_times": {"this_property": ["HSE06 single point with band energies (26 atoms, 3×3×3 k-mesh, bands at 3 k-points, spin-polarised): 46 s on 16 vCPUs (Intel Xeon).", "r²SCAN+U+rVV10 single point with independent-particle optics (26 atoms, 160 k-points, 124 bands, k·p interpolation between the k-points, spin-polarised): 43 s on 16 vCPUs (Intel Xeon).", "r²SCAN+U+rVV10 single point with independent-particle optics (26 atoms, 160 k-points, 1 k-point for the optics, 49 empty bands, spin-polarised): 31 s on 16 vCPUs (Intel Xeon).", "Together these used 32 vCPU-minutes."]}}